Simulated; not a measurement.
{"formula": "Ti3OCl7", "space_group": "Cm", "property": "refractive index and optical absorption", "method": {"name": "r²SCAN+U+rVV10 by independent particles, moved to HSE06's gap, without excitons, local fields, phonons or spin–orbit coupling", "program": "dft", "known_error": "We have no test on magnets, and in our tests on 54 other crystals with direct gaps over 1.2 eV, it missed the refractive index measured below the gap by 3% on average."}, "notes": ["In a magnet one shift for all transitions is crude, and those within an ion's own shell, which colour many such crystals, are missing. Local fields would lower the index and the absorption most for light polarised perpendicular to its layers. In our tests on four layered semiconductors, that index less the one within the layers was 0.2 to 0.6 too high, so a large birefringence may be half the real one, and a small one many times too small or of the wrong sign.", "HSE06 can hold up moments and open a false gap in a compound that is really a metal, as many with one d electron or a mixed valence are.", "The onsets share the error of HSE06's gap. In our tests on seven magnetic oxides of Ti or V, HSE06's gap was 0.9 to 2.2 eV wider than the measured one.", "The remaining notes are on the crystal's structure and ground state.", "In our tests on five chlorides and bromides, the gap in r²SCAN with a U was up to 1.5 eV too narrow.", "r²SCAN+U+rVV10 can choose the wrong magnetic order, or give one to a crystal that really has none.", "A U can give moments to a compound with one d electron that really has none, as it does the metal SrVO₃, and VO₂, whose ions really pair.", "With a U, an order of the d orbitals can distort a crystal far more than it really does."], "structure": {"cell": {"a": 12.005, "b": 6.916, "c": 5.778, "beta": 90.48}, "sites": [["Ti", "2a", 0, 0, 0], ["Ti", "4b", 0.2332, 0.2275, 0.9909], ["O", "2a", 0.1618, 0, 0.8744], ["Cl", "2a", 0.3248, 0, 0.2545], ["Cl", "2a", 0.6611, 0, 0.7623], ["Cl", "2a", 0.8232, 0, 0.2358], ["Cl", "4b", 0.0745, 0.2465, 0.2537], ["Cl", "4b", 0.4077, 0.2569, 0.7649]], "relaxed_in": "r²SCAN+U+rVV10 (U = 1.4 eV on Ti)", "starting_structure": "a calculated one from the Alexandria database"}, "values": {"refractive_index_at_long_wavelengths": 1.95, "electronic_permittivity": 3.8, "refractive_index_at_589_nm": 2.01, "refractive_index_at_589_nm_by_polarisation": {"at 13° from c": 1.92, "at 14° from a": 2.03, "along b": 2.09}, "birefringence_at_long_wavelengths": 0.132, "birefringence_at_589_nm": 0.165, "abbe_number": null, "onset_of_direct_absorption_at_1_per_μm_eV": 2.64, "onset_above_band_gap_eV": 0.19, "onset_of_direct_absorption_at_10_per_μm_eV": 4.34, "direct_absorption_at_589_nm_per_μm": 0, "efficiency_of_an_ideal_solar_cell_0.5_μm_thick_by_direct_absorption_percent": 7.6}, "ground_state": {"method": "r²SCAN+U+rVV10", "program": "dft", "energy_above_hull_meV_per_atom": 49, "magnetic_order": "antiferromagnetic"}, "notes_on_the_results": {"notes": ["Every transition is moved up by 0.97 eV, which makes the least direct gap 2.56 eV, as in HSE06. The band gap in HSE06 is 2.46 eV, and without phonons nothing is absorbed between the two.", "The transition across r²SCAN+U+rVV10's least direct gap is forbidden or nearly so: its Kane energy 2|p|²/m is under 0.01 eV. No transition at that point up to 3.0 eV higher has a mean Kane energy of 1 eV.", "Some polarisation reaches 1 per μm at 2.61 eV, and at 3.29 eV all of them do, a spread of 0.68 eV. The first polarisation lies at 15° from b and the last at 18° from c, 85° apart. In between, the strongest absorption falls back to 0.92 per μm, at 2.70 eV.", "Up to 10 eV, the mean ε₂, smoothed by 0.1 eV, has peaks of 0.33 at 2.9 eV and 4.9 at 7.6 eV.", "The mean index rises by 0.0809 from 656 to 486 nm, for an Abbe number of 12.5, which doesn't count, since the crystal absorbs at or near those wavelengths.", "Sunlight (AM1.5G) offers 6.7 mA/cm² above the band gap of 2.46 eV, of which a film 500 nm thick on a mirror, with no reflection at its front, absorbs 3.9 by direct transitions. With only the radiative loss of a perfect absorber with that gap, a film's efficiency would be 7.6%.", "The remaining notes are on the crystal's structure and ground state.", "The crystal's relaxation began in space group P3m1 with 11 atoms in the primitive cell, and didn't keep that symmetry."]}, "run_times": {"this_property": ["HSE06 single point with band energies (22 atoms, 18 k-points, bands at 9 k-points, spin-polarised): 2.5 min on 16 vCPUs (AMD EPYC).", "r²SCAN+U+rVV10 single point with independent-particle optics (22 atoms, 96 k-points, 211 bands, k·p interpolation between the k-points, spin-polarised): 2.1 min on 16 vCPUs (AMD EPYC).", "r²SCAN+U+rVV10 single point with independent-particle optics (22 atoms, 96 k-points, 1 k-point for the optics, 67 empty bands, spin-polarised): 3.6 min on 16 vCPUs (AMD EPYC).", "Together these used 2.2 vCPU-hours."]}}